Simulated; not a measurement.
{"formula": "Ce3ThPu2N6", "space_group": "C2/m", "property": "magnetic ground state among collinear orders", "method": {"name": "r²SCAN", "program": "dft", "known_error": "On compounds of Ce, Yb and the actinides in our tests, it told rightly whether a magnet has a net moment or is an antiferromagnet in 29 of 41, and gave moments to 30 of 43 that have no magnetic order."}, "notes": ["The moments are spins alone, and a site's is that within a sphere whose radius is about 0.4 of its atom's shortest bond.", "A label such as Ce1 counts that element's sites, in the structure's order.", "The values with spin–orbit coupling rest on a further run, with no atom moved and the spins started along c. All the others leave it out. A small change in an actinide's spin doesn't show that the coupling matters little.", "r²SCAN leaves the 4f electron of trivalent Ce at the Fermi level, which can make an insulator a metal. A partly filled 4f shell has several states in r²SCAN, and a calculation can end in one that is up to 0.1 eV per atom above the lowest.", "A partly filled 5f shell has several states in r²SCAN, and a calculation can end in one that is up to 0.1 eV per atom above the lowest, with another gap and another ranking of the magnetic orders. In our tests, r²SCAN's volumes for metals with moments on plutonium ran from 6% too small to 10% too large.", "The moments on plutonium are the spins alone, without the orbital moment, which opposes the spin and is usually as large or larger. The real moments on plutonium, and their order, may be quite different, and in many such metals they vanish. With five 5f electrons plutonium's real moment is about 1 μB at most, and with six it is zero, so a larger spin here doesn't mean a larger real moment.", "DFT can miss strong correlation in the 5f bands of plutonium, so the real states at the Fermi level may be quite different.", "r²SCAN can give a metal moments that are too large, or that the real one lacks, and can choose the wrong order.", "The moment on Ce is the spin alone, without the orbital moment, which opposes the spin and is usually larger."], "caution": "Some of these results are doubtful; see the notes after them.", "values": {"magnetic_order": "antiferromagnetic", "kind_of_order_is_decided_in_this_method": true, "net_moment_μB_per_formula_unit": 0.0, "site_moments_μB": {"Ce1": [0.58, -0.58], "Ce2": [0.58, -0.58], "Th": [0.07, -0.07], "Pu": [4.29, -4.29], "N1": [0.11, -0.11, 0.05, -0.05], "N2": [0.11, -0.11, 0.05, -0.05]}, "with_spin_orbit": {"sizes_of_spin_moments_μB": {"Ce": 0.54, "Pu": 4.05}}, "without_it_on_the_same_k_points": {"sizes_of_spin_moments_μB": {"Ce": 0.57, "Pu": 4.28}}, "list_of_orders": [{"order": "the ground state's order (spins opposed in none of the Pu–Pu pairs at 3.57 Å, none at 6.19 Å, all at 6.22 Å and none of the Ce1–Ce2 pairs at 3.56 Å)", "energy_meV_per_magnetic_atom": -3.2}, {"order": "parallel spins", "energy_meV_per_magnetic_atom": 0}, {"order": "spins opposed in none of the Pu–Pu pairs at 3.57 Å, none at 6.19 Å, all at 6.22 Å and all of the Ce1–Ce2 pairs at 3.56 Å", "energy_meV_per_magnetic_atom": 1.1}, {"order": "spins opposed in all of the Pu–Pu pairs at 3.57 Å, none at 6.19 Å, half at 6.22 Å and none of the Ce1–Ce2 pairs at 3.56 Å", "energy_meV_per_magnetic_atom": 31}]}, "structure": {"cell": {"a": 6.197, "b": 10.732, "c": 6.212, "beta": 109.4}, "sites": [["Ce", "2a", 0, 0, 0], ["Ce", "4g", 0, 0.332, 0], ["Th", "2d", 0, 0.5, 0.5], ["Pu", "4h", 0, 0.1665, 0.5], ["N", "4i", 0.2457, 0, 0.7455], ["N", "8j", 0.2496, 0.1679, 0.2525]], "relaxed_in": "r²SCAN", "starting_structure": "a calculated one from the Alexandria database"}, "ground_state": {"method": "r²SCAN", "program": "dft", "energy_above_hull_meV_per_atom": 17}, "notes_on_the_results": {"notes": ["By their coarse meshes of k-points, the list's energies can be several meV off.", "Pu spins are parallel out to 6.20 Å, and opposed in all of the Pu–Pu pairs at 6.21 Å and in 4/7 at 7.16 Å. Ce spins are parallel out to 3.61 Å, and opposed in 2/5 of the Ce2–Ce2 pairs at 6.20 Å and in all of the Ce1–Ce1 pairs at 6.21 Å. The spins form (001) layers 2.9 Å apart, two up and two down.", "This is the lowest state found from 32 collinear starts. The list's distances and energies, per Ce or Pu atom, are from rougher runs with fewer k-points, on the structure relaxed from parallel spins. With the two compared states relaxed and with the full k-points, this state lies 4.5 meV per Ce or Pu atom below parallel spins. The list leaves out further states, from +4.6 up.", "In its magnetic order, a distortion shifts atoms by up to 0.02 Å, which is averaged out in the structure that is given. Before that averaging, Pu has 6 N at 2.49 to 2.54 Å; Ce2 has 6 N at 2.51 to 2.58 Å."]}}